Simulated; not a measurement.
{"material": "IrSi on GaN(000-1)", "family": "contacts to nitride semiconductors", "design": {"semiconductor": "GaN", "face": "(000-1)", "contact": "IrSi"}, "name": "IrSi on GaN(000-1)", "semiconductor": "GaN", "semiconductor_face": "(000-1)", "contact": "IrSi", "contact_structure": "MnP type", "contact_space_group": "Pnma", "spin": "none, so any magnetic order is left out", "terminating_element": null, "segregated_element": null, "method": "Periodic cells of alternating semiconductor and contact, each with two interfaces and its own orientation of the contact, which takes the strain. The learned potential PET-MAD chose each cell's endings and arrangement. Our DFT code then relaxed all but the semiconductor's middle in r²SCAN (PAW, 480 eV). A barrier joins r²SCAN's Fermi level to the bulk's HSE06 band edges through the electrostatic potential in that middle, with spin–orbit coupling in the valence edge. It is the named face's, and the interface energy is the mean of that face's and the opposite one's. The interface energy is against the bulk semiconductor and the strained contact, whose strain energy is the learned potential's, at the chemical potentials given, which are in the middle of any range that is left free, and against the pure element for any added atoms. That with no reservoir has each cell at the potentials that favour it least, of those that the two crystals allow. A relaxation has settled once its forces are under 0.12 eV/Å and the next step promises under 0.03 eV, or once they are under 0.35 eV/Å and two steps have gained under 0.03 eV.", "check_against_measurements": {"summary": "This method failed its comparison with measurements on such contacts. Against published electron barriers of 13 contacts on GaN and AlN, it was 1.16 eV off (root mean square), though studies of n-type and p-type layers differ by more than that among themselves. Within one study, the difference between two contacts was 1.00 eV off, which is worse than the 0.42 eV of predicting none. AlGaN₂, BN, most compounds and interface energies are unchecked. That comparison came before the search was made to favour stoichiometric faces, and a rerun of most of its cases was still worse than predicting none. The calculated gaps of GaN and AlN are 3.15 and 5.61 eV, against a measured 3.43 (Liu et al., MRS Proceedings) and 6.02 (Physical Review B 82, 075208, 2010). So these values are this method's, and aren't known to be a real contact's.", "properties": {}}, "notes": ["with one cell, the barrier is that of the arrangement found, and another search could give a different one", "on this polar face the barrier is rough, as the potential's slope in the semiconductor's middle is followed in a straight line to the face", "every interface is clean and at 0 K; the search lets the outer 3 to 4 Å of each crystal mix, which for a reactive metal can take up most or all of the contact, as that may be only 11 Å thick", "the search is short and can miss the lowest arrangement, and the barriers have no image lowering or band bending", "the k-mesh is shifted to leave out the zone's centre, so states at a band's very edge aren't sampled; a negative barrier means that the Fermi level lies in the band, and its size is rough", "VASP supplied the band edges' small steps from the k-mesh to the true extrema, and the spin–orbit shift", "in choosing the cells, any more or less N than a stoichiometric face has was priced at whichever end of the semiconductor's range of chemical potentials favours it least", "the search could add or remove outer atoms, so the element that meets the contact needn't be the one that usually ends this face"], "caution": "Some of these results are doubtful; see the notes after them.", "electron_barrier_eV": 0.78, "hole_barrier_eV": 2.38, "hse06_band_gap_eV": 3.15, "interface_energy_J_per_m2": 0.93, "interface_energy_with_no_reservoir_J_per_m2": 1.24, "values_are": "means over the cells", "cells_without_a_result": 0, "barrier_standard_error_eV": 0.27, "barrier_standard_error_is": "from the 0.27 eV by which such a contact's cells usually scatter", "chemical_potentials_against_the_elements_eV": {"Ga": -0.65, "N": -0.65, "Ir": -0.73, "Si": -0.73}, "cells": [{"contact_face": "(010)", "contact_strains_percent": [1.8, -0.4], "area_angstrom2": 35.2, "formula": "Ga35Ir14N36Si15", "electron_barrier_eV": 0.78, "hole_barrier_eV": 2.38, "interface_energy_J_per_m2": 0.93, "rough_electron_barrier_at_the_opposite_face_eV": 1.39, "k_mesh": [6, 4, 1], "largest_force_eV_per_angstrom": 0.081, "relaxation_settled": true, "thickest_mixed_layer_angstrom": 0.1, "contact_atoms": 29, "contact_atoms_over_3.6_angstrom_from_the_semiconductors": 18, "structure_from_the_learned_potential": {"lattice_angstrom": [[4.783, 2.761, 0.0], [-3.188, 5.523, 0.0], [-1.696, 0.788, 35.064]], "species": ["Si", "Si", "Ir", "Ir", "Ir", "Ir", "Si", "Si", "Ga", "Si", "Ga", "Ga", "N", "N", "N", "N", "Ga", "Ga", "Ga", "Ga", "N", "N", "N", "N", "Ga", "Ga", "Ga", "Ga", "N", "N", "N", "N", "Ga", "Ga", "Ga", "Ga", "N", "N", "N", "N", "Ga", "Ga", "Ga", "Ga", "N", "N", "N", "N", "Ga", "Ga", "Ga", "Ga", "N", "N", "N", "N", "Ga", "Ga", "Ga", "Ga", "N", "N", "N", "N", "Ga", "Ga", "Ga", "Ga", "N", "N", "N", "N", "Ga", "Ga", "Ga", "Ga", "N", "N", "N", "N", "Si", "Si", "Ir", "Ir", "Ir", "Ir", "Si", "Si", "Ir", "Ir", "Si", "Si", "Ir", "Si", "Si", "Ir", "Si", "Ir", "Si", "Ir"], "cartesian_positions_angstrom": [[1.331, 5.856, -14.58], [0.861, 1.081, -14.586], [0.648, 3.468, -14.615], [3.261, 4.454, -14.618], [-0.559, 5.756, -13.257], [1.466, 7.797, -13.146], [2.257, 2.645, -13.01], [-1.39, 3.489, -13.006], [-0.056, 5.554, -10.82], [1.587, 8.221, -10.723], [1.598, 2.766, -10.717], [-1.52, 2.773, -10.719], [3.329, 3.606, -10.06], [1.428, 0.844, -10.064], [1.576, 6.54, -10.053], [0.058, 3.735, -10.023], [1.566, 0.904, -8.1], [0.013, 3.696, -8.094], [1.584, 6.448, -8.093], [3.215, 3.668, -8.088], [3.188, 5.518, -7.487], [1.604, 2.754, -7.48], [-0.01, 5.533, -7.469], [1.594, 8.271, -7.428], [-1.594, 2.76, -5.515], [-0.002, 5.525, -5.508], [0.001, -0.003, -5.487], [1.598, 2.759, -5.513], [1.596, 6.436, -4.873], [-1.593, 6.444, -4.871], [3.186, 3.683, -4.874], [0.0, 3.68, -4.883], [1.594, 6.443, -2.917], [-1.594, 6.443, -2.917], [3.188, 3.682, -2.917], [0.0, 3.682, -2.917], [-1.594, 2.761, -2.277], [0.0, 5.522, -2.277], [0.0, 0.0, -2.277], [1.594, 2.761, -2.277], [-1.594, 2.761, -0.32], [0.0, 5.522, -0.32], [0.0, 0.0, -0.32], [1.594, 2.761, -0.32], [1.594, 6.443, 0.32], [-1.594, 6.443, 0.32], [3.188, 3.682, 0.32], [0.0, 3.682, 0.32], [1.594, 6.443, 2.277], [-1.594, 6.443, 2.277], [3.188, 3.682, 2.277], [0.0, 3.682, 2.277], [-1.594, 2.761, 2.917], [0.0, 5.522, 2.917], [0.0, 0.0, 2.917], [1.594, 2.761, 2.917], [-1.594, 2.768, 4.86], [0.004, 5.523, 4.86], [0.002, -0.001, 4.868], [1.592, 2.767, 4.868], [1.595, 6.437, 5.521], [-1.587, 6.442, 5.5], [3.189, 3.692, 5.5], [-0.007, 3.689, 5.521], [-1.58, 6.438, 7.44], [3.188, 3.702, 7.439], [1.596, 6.428, 7.471], [-0.015, 3.696, 7.47], [1.59, 2.766, 8.045], [1.592, 8.283, 8.046], [-1.59, 2.766, 8.166], [0.003, 5.529, 8.166], [1.614, 2.739, 9.962], [-0.014, 0.035, 9.964], [-1.577, 2.735, 10.14], [-0.019, 5.558, 10.141], [3.166, 3.626, 10.653], [1.53, 0.937, 10.652], [1.633, 6.499, 10.753], [0.064, 3.694, 10.753], [1.68, 7.023, 12.46], [0.54, 3.472, 12.459], [2.984, 3.061, 12.733], [0.951, 1.061, 12.734], [1.543, 5.252, 14.038], [-1.06, 4.24, 14.037], [-0.366, 6.638, 14.073], [-0.817, 1.892, 14.074], [2.922, 2.958, 15.668], [0.831, 1.06, 15.663], [0.562, 3.551, 15.666], [1.756, 7.001, 15.67], [1.58, 5.221, 17.267], [-0.838, 1.858, 17.256], [-0.408, 6.638, 17.262], [-1.065, 4.284, 17.267], [0.564, 3.527, 18.871], [0.814, 1.066, 18.8], [1.749, 7.012, 18.871], [2.921, 2.938, 18.838]]}, "structure_relaxed_in_r2scan": {"lattice_angstrom": [[4.783, 2.761, 0.0], [-3.188, 5.523, 0.0], [-1.682, 0.801, 35.014]], "species": ["Si", "Si", "Ir", "Ir", "Ir", "Ir", "Si", "Si", "Ga", "Si", "Ga", "Ga", "N", "N", "N", "N", "Ga", "Ga", "Ga", "Ga", "N", "N", "N", "N", "Ga", "Ga", "Ga", "Ga", "N", "N", "N", "N", "Ga", "Ga", "Ga", "Ga", "N", "N", "N", "N", "Ga", "Ga", "Ga", "Ga", "N", "N", "N", "N", "Ga", "Ga", "Ga", "Ga", "N", "N", "N", "N", "Ga", "Ga", "Ga", "Ga", "N", "N", "N", "N", "Ga", "Ga", "Ga", "Ga", "N", "N", "N", "N", "Ga", "Ga", "Ga", "Ga", "N", "N", "N", "N", "Si", "Si", "Ir", "Ir", "Ir", "Ir", "Si", "Si", "Ir", "Ir", "Si", "Si", "Ir", "Si", "Si", "Ir", "Si", "Ir", "Si", "Ir"], "cartesian_positions_angstrom": [[1.343, 5.849, -14.558], [0.864, 1.093, -14.578], [0.592, 3.5, -14.69], [3.262, 4.39, -14.685], [-0.558, 5.75, -13.258], [1.444, 7.821, -13.146], [2.234, 2.676, -13.021], [-1.374, 3.474, -13.016], [-0.063, 5.566, -10.824], [1.584, 8.217, -10.735], [1.579, 2.768, -10.736], [-1.536, 2.77, -10.73], [3.327, 3.602, -10.068], [1.42, 0.845, -10.069], [1.572, 6.542, -10.049], [0.05, 3.742, -10.029], [1.565, 0.908, -8.108], [0.015, 3.702, -8.101], [1.588, 6.452, -8.094], [3.22, 3.668, -8.098], [3.192, 5.52, -7.483], [1.607, 2.758, -7.478], [-0.01, 5.539, -7.463], [1.597, 8.275, -7.421], [-1.594, 2.759, -5.519], [-0.004, 5.526, -5.51], [0.0, -0.003, -5.487], [1.597, 2.76, -5.517], [1.596, 6.436, -4.867], [-1.593, 6.446, -4.864], [3.186, 3.683, -4.868], [0.0, 3.681, -4.878], [1.594, 6.443, -2.917], [-1.594, 6.443, -2.917], [3.188, 3.682, -2.917], [0.0, 3.682, -2.917], [-1.594, 2.761, -2.277], [0.0, 5.522, -2.277], [0.0, 0.0, -2.277], [1.594, 2.761, -2.277], [-1.594, 2.761, -0.32], [0.0, 5.522, -0.32], [0.0, 0.0, -0.32], [1.594, 2.761, -0.32], [1.594, 6.443, 0.32], [-1.594, 6.443, 0.32], [3.188, 3.682, 0.32], [0.0, 3.682, 0.32], [1.594, 6.443, 2.277], [-1.594, 6.443, 2.277], [3.188, 3.682, 2.277], [0.0, 3.682, 2.277], [-1.594, 2.761, 2.917], [0.0, 5.522, 2.917], [0.0, 0.0, 2.917], [1.594, 2.761, 2.917], [-1.598, 2.764, 4.862], [-0.0, 5.52, 4.862], [-0.002, -0.005, 4.872], [1.588, 2.764, 4.872], [1.592, 6.433, 5.521], [-1.59, 6.44, 5.502], [3.187, 3.69, 5.502], [-0.012, 3.687, 5.521], [-1.583, 6.436, 7.447], [3.186, 3.7, 7.446], [1.595, 6.422, 7.475], [-0.02, 3.697, 7.475], [1.582, 2.766, 8.037], [1.589, 8.276, 8.037], [-1.59, 2.763, 8.171], [0.001, 5.529, 8.172], [1.603, 2.744, 9.961], [-0.015, 0.023, 9.961], [-1.577, 2.725, 10.158], [-0.026, 5.562, 10.159], [3.166, 3.613, 10.629], [1.519, 0.943, 10.629], [1.636, 6.494, 10.768], [0.061, 3.697, 10.77], [1.693, 7.011, 12.484], [0.54, 3.487, 12.485], [2.969, 3.083, 12.713], [0.967, 1.034, 12.713], [1.556, 5.21, 14.087], [-1.09, 4.269, 14.095], [-0.348, 6.639, 14.046], [-0.805, 1.902, 14.044], [2.933, 2.969, 15.632], [0.849, 1.057, 15.624], [0.574, 3.516, 15.661], [1.734, 7.019, 15.662], [1.605, 5.2, 17.238], [-0.806, 1.861, 17.221], [-0.387, 6.66, 17.232], [-1.073, 4.313, 17.224], [0.574, 3.502, 18.82], [0.829, 1.069, 18.754], [1.733, 7.035, 18.82], [2.931, 2.95, 18.797]]}}], "notes_on_the_results": {"notes": ["the search could add or remove atoms at the chemical potentials given, as if from a reservoir, and the interface energy includes what that gained; had the two crystals been their only source, with pure elements left over, the same cells would give 1.24 J/m², or less if those elements reacted in turn", "the learned potential has this contact's own cell up to 5% from r²SCAN's, so its choice of cells, and the strain energy that the interface energy rests on, are less sure"]}, "run_times": ["structure search with the learned potential PET-MAD, 2 runs (100 to 104 atoms): 383 to 786 s each on 16 vCPUs (AMD EPYC).", "r²SCAN relaxation in our DFT code (100 atoms): 58 s on 16 vCPUs (AMD EPYC).", "r²SCAN single point in our DFT code (100 atoms): 326 s on 16 vCPUs (AMD EPYC)."]}